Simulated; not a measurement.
{"formula": "Na4Ca2SiP4", "space_group": "Cc", "property": "Bader charges", "method": {"name": "r²SCAN, with Bader's analysis of the density", "program": "our DFT code", "known_error": "In our tests on over 100 crystals, our DFT code's and VASP's mean charges of an element differed by 0.01 e in the median, and by about 0.3 e at most, in perchlorates, where our DFT code's match a calculation with all the electrons."}, "notes": ["A Bader charge is not an oxidation state: in a salt it's usually smaller, and in an alloy it also counts how the atoms share the space.", "Our own script averages the atoms' charges, and gives any maximum of the density on a bond between two like atoms of a non-metal or metalloid to those atoms.", "The remaining notes are on the crystal's structure and ground state.", "The gap in r²SCAN is typically 20 to 30% too narrow, by our tests."], "structure": {"cell": {"a": 9.124, "b": 15.721, "c": 6.974, "beta": 92}, "sites": [["Na", "4a", 0, 0.0721, 0], ["Na", "4a", 0.0819, 0.4246, 0.5467], ["Na", "4a", 0.0821, 0.2346, 0.7079], ["Na", "4a", 0.2957, 0.3544, 0.0244], ["Ca", "4a", 0.0011, 0.2623, 0.2087], ["Ca", "4a", 0.2867, 0.025, 0.7038], ["Si", "4a", 0.2946, 0.1663, 0.3198], ["P", "4a", 0.0859, 0.0967, 0.408], ["P", "4a", 0.2872, 0.302, 0.423], ["P", "4a", 0.2936, 0.162, 0.9917], ["P", "4a", 0.494, 0.095, 0.4417]], "relaxed_in": "r²SCAN", "starting_structure": "a calculated one from the Materials Project"}, "values": {"mean_charges_e": {"Na": 0.82, "Ca": 1.42, "Si": 1.87, "P": -1.99}, "mean_basin_volumes_Å3": {"Na": 10.5, "Ca": 14.4, "Si": 9.2, "P": 42.0}}, "ground_state": {"method": "r²SCAN", "program": "our DFT code", "energy_above_hull_meV_per_atom": 0, "magnetic_order": "none"}, "run_times": {"this_property": ["Our DFT code, r²SCAN single point with Bader charges (22 atoms, 80 k-points): 27 s on 16 vCPUs (Intel Xeon)."]}}